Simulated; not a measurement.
{"property": "how strain changes a hop's barrier", "host": "zinc-blende GaSb", "formula": "GaSb", "defect": "In on a site of Ga paired with a vacancy of Ga", "symbol": "In_Ga–v_Ga", "method": "Plane-wave PAW DFT, in a supercell of 256 sites with one k-point away from Γ, Gaussian smearing of 0.01 eV and no symmetry, at 0 K and without vibrations, dispersion or spin–orbit coupling. The starts are the lowest form and the highest saddle of the lowest path for long-range travel that a search with elastic bands had found in r²SCAN, without strain and with an older build. That path keeps the vacancy within 6.0 Å of the guest. r²SCAN relaxed the atoms to 0.005 eV/Å without strain, and to 0.01 at each strain of the series. The saddle, to twice those forces, came from a minimum-mode search that tested its curvature and order once but not its ends, and was mostly followed by relaxations across that mode and our own Newton steps along it. HSE06 and PBEsol each moved the atoms again, without strain. Each method has its own lattice and elastic constants, and its cutoff's middle is 450 eV in r²SCAN, 390 eV in HSE06 and 390 eV in PBEsol. Each relaxed cell was searched for lower electronic states. A strained one starts from the unstrained structure and magnetic order, so another form may come lower under strain. Dipoles come from the stress less the perfect supercell's, averaged over the defect's own symmetry. Charged formation energies have Kumagai and Oba's correction, with r²SCAN's static permittivity and its slope in the strain. Their dipoles take the band edge's own slope, in place of the program's estimated offset. A barrier is a plain difference of energies.", "known_error": "This kind missed its check against measurements. The main methods missed five measured migration volumes, all small, by 93% of their mean size on average. Only one was in a host with a gap, germanium, where r²SCAN has the right sign but over twice the size. No saddle's anisotropy was checked. A migration volume can depend on the supercell's size, mostly in oxides and Ge. In r²SCAN a larger supercell changed 13 of 77 migration volumes by over 10% and 0.5 Å³, with a median of 19% among those. Ten of them were among the 32 in oxides, and two among the five in Ge.", "definitions": "Strain and stress are positive in tension. The conventional cell's a lies along x and its b in the plane of x and y, and tensors are listed as xx, yy, zz, yz, xz and xy. The elastic dipole is minus the formation energy's slope in the strain, with the atoms' chemical potentials fixed. The relaxation volume is that energy's slope in the pressure, where 1 Å³ is 6.24 meV/GPa. It's the crystal's change of volume at a fixed number of sites. An atom's listed neighbours are only its nearest, and may leave out bonds that are over about a tenth longer. So these volumes and the series leave out the new site that a vacancy's atom may take elsewhere, which its formation volume and enthalpy would include. A charged defect's values depend on where its electrons go, and have the Fermi level tied to the valence band's top unless they name the conduction band. Where a strain splits either edge, dipoles and slopes take its mean. The barrier is the saddle's energy over the lowest form's, which needn't lie beside it, and leaves out the defect's formation. The migration dipole is the saddle's less the mean over the lowest form's orientations, and a positive migration volume means that pressure raises the barrier. Under biaxial strain the crystal is a film on the named plane with a free face, and under uniaxial stress a bar along the named direction with free sides, both by linear elasticity. Slopes are for the printed orientation under each equivalent plane or direction. The series takes at each sign the one that lowers the energy most, as if the defect could turn, and does so for the form and the saddle separately, so it gives the easiest copy of this hop, which needn't be enough for long-range travel. The barrier's slopes hold only while a strain splits the lowest form's orientations by less than kT.", "notes": ["Another saddle on the path lay within 0.15 eV of this one, and could become the highest under strain.", "This charge needn't be the stable one at a given Fermi level.", "In r²SCAN the correction for the charge's images gives +4 Å³ of the relaxation volume of the lowest form, which is less sure for that.", "In r²SCAN the correction for the charge's images gives +4 Å³ of the relaxation volume of the saddle, which is less sure for that."], "host_crystal": {"space_group": "F-43m", "a_b_c_Å": {"r²SCAN": [6.132, 6.132, 6.132], "HSE06": [6.141, 6.141, 6.141], "PBEsol": [6.111, 6.111, 6.111]}, "volume_per_atom_Å3": {"r²SCAN": 28.82, "HSE06": 28.94, "PBEsol": 28.53}, "bulk_modulus_GPa": {"r²SCAN": 54, "HSE06": 54, "PBEsol": 48}, "elastic_constants_in_r²SCAN_GPa": {"C11": 87, "C12": 37, "C44": 44}, "band_gap_eV": {"r²SCAN": 0.42, "HSE06": 0.73}, "gap_under_pressure_meV_per_GPa": {"r²SCAN": 141.1, "HSE06": 153.1}}, "lowest_form": {"charge": -3, "net_spin_μB": 0, "structure_in_r²SCAN": {"point_group_within_0.04_Å": "m", "in_words": "One In has 4 Sb at 2.78 to 2.82 Å, and lies 0.19 Å from a site of Ga, which in the perfect crystal has 4 neighbours at a mean 2.65 Å. A site of Ga, which in the perfect crystal has 4 neighbours at a mean 2.65 Å, is empty, with 4 Sb at 2.25 to 2.34 Å from its middle. The host's other largest moves are Sb by 0.45 Å, Sb by 0.32 Å, Sb by 0.32 Å and Sb by 0.31 Å.", "nearest_atoms_Å": ["In -1.48 -1.48 -0.05", "Sb 0.25 0.25 -1.38", "Sb 0.12 2.82 1.40", "Sb 2.83 2.83 -1.29", "Sb 2.82 0.12 1.40", "Sb -3.17 -3.17 -1.54", "Sb -3.14 0.03 1.65", "Sb 0.03 -3.14 1.65"]}, "Bader_charges_and_volumes_in_r²SCAN": "In +0.47 e and 26.8 Å³; the perfect host's Ga +0.38 e and 20.9 Å³; the perfect host's Sb -0.38 e and 36.8 Å³", "elastic_dipole_eV": {"r²SCAN": [-3.3, -3.3, -2.9, -0.1, -0.1, -0.2], "HSE06": [-3.4, -3.4, -3.1, -0.1, -0.1, -0.2]}, "relaxation_volume_Å3": {"r²SCAN": -9.4, "HSE06": -9.9}, "relaxation_volume_with_the_Fermi_level_at_the_conduction_band_Å3": {"r²SCAN": -77.2, "HSE06": -83.5}}, "saddle": {"charge": -3, "net_spin_μB": 0, "structure_in_r²SCAN": {"point_group_within_0.04_Å": "1", "in_words": "One In has 4 Sb at 2.76 to 2.85 Å, and lies 0.16 Å from a site of Ga, which in the perfect crystal has 4 neighbours at a mean 2.65 Å. One Ga lies between the sites, with 1 Sb at 2.57 Å and 3 Sb at 2.84 to 3.01 Å. A site of Ga, which in the perfect crystal has 4 neighbours at a mean 2.65 Å, is empty, with 2 Sb at 2.28 to 2.34 Å, 1 Sb at 2.51 Å and 1 Sb at 3.43 Å from its middle. A site of Ga, which in the perfect crystal has 4 neighbours at a mean 2.65 Å, is empty, with 3 Sb at 2.32 to 2.44 Å and 1 Sb at 2.62 Å from its middle. The host's other largest moves are Sb by 0.77 Å, Sb by 0.38 Å, Sb by 0.34 Å and Sb by 0.32 Å.", "nearest_atoms_Å": ["In -1.18 -2.19 -1.31", "Ga 0.37 0.33 0.58", "Sb 3.25 2.28 -2.46", "Sb -2.47 2.25 3.25", "Sb 0.56 -0.38 -2.53", "Sb -2.48 -0.45 0.46", "Sb -0.07 2.86 0.83", "Sb 3.24 -0.55 0.38", "Sb 0.48 -0.64 3.25", "Sb -2.78 -3.84 -2.84", "Sb 0.49 -3.72 0.43"]}, "Bader_charges_and_volumes_in_r²SCAN": "In +0.43 e and 26.2 Å³; Ga +0.42 e and 20.5 Å³", "elastic_dipole_eV": {"r²SCAN": [-5.4, 0.6, -4.9, -0.1, 2.2, -0.1], "HSE06": [-5.9, 0.2, -4.9, -0.4, 2.0, 0.1]}, "relaxation_volume_Å3": {"r²SCAN": -9.6, "HSE06": -10.6}, "relaxation_volume_with_the_Fermi_level_at_the_conduction_band_Å3": {"r²SCAN": -77.4, "HSE06": -84.1}}, "hop": {"largest_moves_between_its_ends": "Ga by (3.0, 0.0, -3.0) Å", "barrier_eV": {"r²SCAN": 1.95, "HSE06": 1.99, "PBEsol": 1.65}, "migration_dipole_eV": {"r²SCAN": [-2.3, 3.8, -1.7, -0.1, 2.2, -0.1], "HSE06": [-2.5, 3.5, -1.5, -0.4, 2.0, 0.1], "PBEsol": [-1.8, 3.1, -1.6, -0.3, 2.7, -0.2]}, "migration_volume_Å3": {"r²SCAN": -0.2, "HSE06": -0.6, "PBEsol": -0.4}, "slopes_of_the_barrier": {"meV_per_%_of_biaxial_strain": {"(0 0 1)": {"r²SCAN": -30, "HSE06": -23, "PBEsol": -28}, "(0 1 0)": {"r²SCAN": 72, "HSE06": 70, "PBEsol": 64}, "(1 0 0)": {"r²SCAN": -40, "HSE06": -41, "PBEsol": -32}}, "meV_per_%_of_strain_under_uniaxial_stress": {"[1 1 0]": {"r²SCAN": -13, "HSE06": -12, "PBEsol": -11}, "[1 -1 0]": {"r²SCAN": -16, "HSE06": -9, "PBEsol": -15}, "[1 0 -1]": {"r²SCAN": 58, "HSE06": 54, "PBEsol": 59}, "[0 1 1]": {"r²SCAN": -18, "HSE06": -16, "PBEsol": -13}, "[0 1 -1]": {"r²SCAN": -21, "HSE06": -24, "PBEsol": -18}, "[1 0 1]": {"r²SCAN": 12, "HSE06": 14, "PBEsol": 2}}}, "classical_rates_with_an_assumed_prefactor_of_1e13_per_s": {"at_400_°C": {"log10_of_hops_per_s": {"r²SCAN": -1.6, "HSE06": -1.9, "PBEsol": 0.7}, "factor_at_1_GPa_of_pressure": {"r²SCAN": 1.0, "HSE06": 1.1, "PBEsol": 1.0}, "range_of_the_methods_in_decades": 2.6}}}, "agreement_of_the_methods": "Each of the defect's volumes and slopes has 2 to 3 methods. Of the 14 that aren't close to zero, they agree on every sign, and their range is a median 18% of the largest size.", "series_in_r²SCAN": {"hydrostatic_pressure": {"volume_change_%": [-1.5, 0.0, 1.5], "pressure_GPa": [0.83, 0.0, -0.77], "lowest_form": {"mean_distance_from_In_to_its_4_nearest_Sb_Å": [2.797, 2.808, 2.82], "mean_distance_from_an_empty_site_of_Ga_to_its_neighbours_Å": [2.285, 2.316, 2.349]}, "saddle": {"mean_distance_from_In_to_its_4_nearest_Sb_Å": [2.792, 2.802, 2.812], "mean_distance_from_an_empty_site_of_Ga_to_its_neighbours_less_any_that_has_left_its_site_Å": [2.517, 2.543, 2.569]}, "barrier_eV": [1.949, 1.953, 1.951]}, "biaxial_strain_on_(0 0 1)_unless_another_is_named": {"strain_%": [-2.0, -1.0, 0.0, 1.0, 2.0], "stress_GPa": [-1.99, -0.96, 0.0, 0.89, 1.71], "volume_change_per_unit_strain": 1.15, "lowest_form": {"plane": ["(0 0 1)", "(0 0 1)", null, "(0 1 0)", "(0 1 0)"], "mean_distance_from_In_to_its_4_nearest_Sb_Å": [2.792, 2.8, 2.808, 2.818, 2.829], "mean_distance_from_an_empty_site_of_Ga_to_its_neighbours_Å": [2.275, 2.295, 2.316, 2.342, 2.372]}, "saddle": {"plane": ["(0 1 0)", "(0 1 0)", null, "(1 0 0)", "(1 0 0)"], "mean_distance_from_In_to_its_4_nearest_Sb_Å": [2.785, 2.793, 2.802, 2.809, 2.814], "mean_distance_from_an_empty_site_of_Ga_to_its_neighbours_less_any_that_has_left_its_site_Å": [2.506, 2.524, 2.543, 2.563, 2.585]}, "barrier_eV": [1.8, 1.88, 1.953, 1.904, 1.835]}, "uniaxial_stress_along_[1 1 0]_unless_another_is_named": {"strain_%": [-1.0, 0.0, 1.0], "stress_GPa": [-0.92, 0.0, 0.87], "volume_change_per_unit_strain": 0.56, "lowest_form": {"direction": ["[1 1 0]", null, "[1 0 -1]"], "mean_distance_from_In_to_its_4_nearest_Sb_Å": [2.805, 2.808, 2.814], "mean_distance_from_an_empty_site_of_Ga_to_its_neighbours_Å": [2.308, 2.316, 2.329]}, "saddle": {"direction": ["[1 0 -1]", null, "[0 1 -1]"], "mean_distance_from_In_to_its_4_nearest_Sb_Å": [2.798, 2.802, 2.807], "mean_distance_from_an_empty_site_of_Ga_to_its_neighbours_less_any_that_has_left_its_site_Å": [2.53, 2.543, 2.554]}, "barrier_eV": [1.894, 1.953, 1.928]}}, "run_times": ["r²SCAN relaxation and search for lower states of the perfect supercell, in the DFT code (256 atoms): 336 s on 32 vCPUs (Intel Xeon).", "r²SCAN relaxation and search for lower states, in the DFT code (255 atoms): 719 s on 32 vCPUs (AMD EPYC 9755).", "r²SCAN relaxations and searches for lower states under strain of the perfect supercell, in the DFT code, 7 runs (256 atoms): 1,083 to 2,078 s each on 32 vCPUs (AMD EPYC 9755).", "r²SCAN relaxations and searches for lower states under strain, in the DFT code (255 atoms): 4,417 s on 32 vCPUs (Intel Xeon 6975P-C).", "r²SCAN saddle search and search for lower states, in the DFT code (255 atoms): 3,441 s on 32 vCPUs (Intel Xeon 6975P-C).", "r²SCAN saddle searches and searches for lower states under strain, in the DFT code (255 atoms): 10,068 s on 32 vCPUs (Intel Xeon 6975P-C).", "HSE06 relaxation and search for lower states of the perfect supercell, in the DFT code (256 atoms): 101 s on one H100.", "HSE06 relaxation and search for lower states, in the DFT code (255 atoms): 104 s on one H100.", "HSE06 saddle search and search for lower states, in the DFT code (255 atoms): 125 s on one H100.", "PBEsol relaxation and search for lower states of the perfect supercell, in the DFT code (256 atoms): 371 s on 32 vCPUs (AMD EPYC 9755).", "PBEsol relaxation and search for lower states, in the DFT code (255 atoms): 493 s on 32 vCPUs (AMD EPYC 9755).", "PBEsol saddle search and search for lower states, in the DFT code (255 atoms): 741 s on 32 vCPUs (Intel Xeon 6975P-C)."]}